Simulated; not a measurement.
{"reaction": "[InMe2I]2 → 2 InMe2I", "what": "Splitting the dimer of iododimethylindium, in the gas", "ligands": {"Me": "methyl"}, "about": "Each species is calculated as one uncharged molecule in vacuum, in its lowest form found, whatever its form in a real solid, liquid or vapour. Molecules are chosen to fill series, and some have never been made.", "series": ["Splitting the dimer of MMe2I, in the gas", "Splitting the dimer of InIZ2, in the gas", "Splitting the dimer of InMe2Z, in the gas"], "method": {"program": "The DFT code, in Gaussian basis sets, with all electrons and scalar relativity (X2C).", "structures": "Shapes, conformers and spins were searched with the learned potential OrbMol-v2. The lowest few of each spin were then relaxed in PBE0-D3(BJ), which also gave the harmonic vibrations. That used x2c-TZVPPall on C and H, and the energies' basis on other atoms.", "energies": "Single points on those structures, each with a search for lower electronic states, in x2c-TZVPPall (quadruple zeta from K on) with added diffuse functions, and with no counterpoise correction. Open shells are unrestricted, and so is a singlet where that lowers it. Each species has the spin that is lowest in ωB97M-V, which is the main method. ωB97M(2) is a double hybrid.", "CCSD(T)": "On restricted Hartree–Fock orbitals, in x2c-TZVPPall, plus MP2's change on going to x2c-QZVPPall with added diffuse functions. Hf to Hg instead have cc-pwCVTZ-PP and cc-pwCVQZ-PP, with core potentials. The valence is correlated, with any shells just under it, and the rest is frozen. It isn't extrapolated to a complete basis.", "thermal_terms": "An ideal gas at 1 bar, of rigid rotors with PBE0-D3(BJ)'s unscaled harmonic vibrations. The entropy of modes under about 100 cm⁻¹ is damped by Grimme's formula. Only one conformer counts, so entropies and free energies of floppy molecules are rough. All the methods share these terms, and the spin–orbit shift.", "charges_and_bond_orders": "Intrinsic charges and spin populations come from the DFT code's own form of intrinsic atomic orbitals, and bond orders are Wiberg–Mayer indices in similar orbitals.", "spin_orbit_coupling": "Its shift is that of self-consistent two-component PBE0, in a triple-zeta basis with spin–orbit core potentials on heavy atoms. A light degenerate radical has its first-order lowering instead, and a free F, Cl or Br atom has its hydride's shift plus that lowering (an atom's from the DFT code's built-in PBE atom)."}, "check_against_measurements": "On 20 measured enthalpies of splitting dimers (halides of Li, Na, K, Al, Ga, In, Sn and Fe, and Al2Me6), ωB97M-V is off by a mean of 5 kJ/mol (3.1%), and passes the marks that were set beforehand. Its changes between like molecules are 14% off, and 28 of the 28 clear ones have the right sign. The other methods' mean errors are PBE0-D3(BJ) 3.7%, r²SCAN-D4 3.7%, ωB97M(2) 2.9%, CCSD(T) 1.5% on 12. CCSD(T)'s leaves out 2 cases with a free Cu atom or opposed spins, withheld by a rule made after this check showed that such values can be far off.", "check_of_the_search": "Of 139 random reactions that were searched again, with 2.5 times the effort and other random starts, 0 of 263 species and 2 of 32 saddles came out over 4 kJ/mol lower. The largest fall in a barrier was 41 kJ/mol (13%). The reaction enthalpies moved by a mean of 0.1 kJ/mol (0.04%). That leaves out 1 whose repeat hadn't ended.", "products_less_reactants": {"enthalpy_at_298_K_kJ_per_mol": {"ωB97M-V": 113.5, "PBE0-D3(BJ)": 114.8, "r²SCAN-D4": 113.6, "ωB97M(2)": 115.0, "CCSD(T)": 116.2}, "agreement": "The 5 values agree on its sign. They span 3 kJ/mol, or 2% of ωB97M-V's.", "its_parts_kJ_per_mol": {"ωB97M-V electronic energy": 120.4, "spin–orbit shift": -1.2, "PBE0-D3(BJ) zero-point energy": -3.5, "heating to 298 K": -2.2}, "PBE0-D3(BJ)_entropy_at_298_K_J_per_mol_K": 188, "ωB97M-V_Gibbs_energy_at_1_bar_kJ_per_mol": {"298 K": 58, "500 K": 16, "700 K": -25}, "D3(BJ)_dispersion's_part_of_PBE0's_value_kJ_per_mol": 23.6}, "ceilings_on_the_rate": {"method": "A rough ceiling, as no path was searched: the equilibrium constant, times the rate at which the two products would rejoin if every collision of hard spheres 5 Å across did so, and at most kT/h. A barrier to rejoining, a change of spin or the need to line up makes the real rate lower, perhaps by powers of ten. It's the forward rate alone, in the high-pressure limit, so a small molecule at a reactor's pressure can be far slower, and a surface far faster. The rates aren't checked against measurements, and an error of 10 kJ/mol changes one 8-fold at 300 °C. The methods share their entropies, whose error can be tenfold too, and isn't in the spread.", "200 °C": {"log10_of_the_rate_per_s": {"ωB97M-V": 6.8, "PBE0-D3(BJ)": 6.7, "r²SCAN-D4": 6.8, "ωB97M(2)": 6.6, "CCSD(T)": 6.5}, "spread_across_methods_in_powers_of_ten": 0.3, "in_ωB97M-V": {"set_by": "the products' parting", "ΔH_kJ_per_mol": 111, "log10_of_the_prefactor_of_exp(−ΔH/RT)_per_s": 19.0}}, "300 °C": {"log10_of_the_rate_per_s": {"ωB97M-V": 9.0, "PBE0-D3(BJ)": 8.9, "r²SCAN-D4": 9.0, "ωB97M(2)": 8.9, "CCSD(T)": 8.8}, "spread_across_methods_in_powers_of_ten": 0.2, "in_ωB97M-V": {"set_by": "the products' parting", "ΔH_kJ_per_mol": 109, "log10_of_the_prefactor_of_exp(−ΔH/RT)_per_s": 19.0}}, "400 °C": {"log10_of_the_rate_per_s": {"ωB97M-V": 10.6, "PBE0-D3(BJ)": 10.5, "r²SCAN-D4": 10.6, "ωB97M(2)": 10.5, "CCSD(T)": 10.4}, "spread_across_methods_in_powers_of_ten": 0.2, "in_ωB97M-V": {"set_by": "the products' parting", "ΔH_kJ_per_mol": 108, "log10_of_the_prefactor_of_exp(−ΔH/RT)_per_s": 19.0}}}, "species": [{"species": "[InMe2I]2", "name": "iododimethylindium dimer", "formula": "C4H12I2In2", "spin": "singlet", "starts_relaxed": {"by the learned potential": 48, "by DFT, until clearly higher": 1}, "in_PBE0-D3(BJ)": {"bonds_to_the_centre": [{"ligand": "Me", "count": 4, "distances_Å": {"In–C": 2.138}, "bond_order": 0.86, "relaxed_force_constant_N_per_m": 198, "ligand's_intrinsic_charge_e": -0.28}, {"ligand": "I", "count": 2, "binds": "bridging", "distances_Å": {"In–I": [2.93, 2.932]}, "sum_of_those_bonds'_orders": 1.14, "ligand's_intrinsic_charge_e": -0.2}], "angles_degrees": {"C–In–C": [141], "C–In–I": [103], "I–In–I": [93]}, "distance_between_the_centres_Å": 4.02, "bond_order_between_the_centres": 0.0, "centre's_charge_e": {"intrinsic": 0.76, "Bader": 1.22}, "dipole_moment_D": 0.03, "highest_filled_level_eV": -7.13, "orbital_gap_eV": 6.37, "zero_point_energy_kJ_per_mol": 378.8, "entropy_at_298_K_J_per_mol_K": 589, "strongest_harmonic_infrared_bands_[cm⁻¹,km/mol]": [[125, 32], [140, 32], [543, 45], [749, 306], [3062, 41]], "atoms_Å": "In 0.000 0.000 0.000; C -1.027 -0.574 1.785; H -1.140 0.287 2.444; H -2.012 -0.970 1.539; H -0.447 -1.342 2.293; C -0.199 1.286 -1.696; H -0.187 2.328 -1.376; H 0.634 1.108 -2.372; H -1.135 1.080 -2.215; I 2.720 0.556 0.939; In 3.461 -2.035 -0.217; C 4.520 -1.493 -1.993; H 4.623 -2.362 -2.643; H 5.510 -1.115 -1.737; H 3.962 -0.718 -2.514; C 3.625 -3.305 1.494; H 3.601 -4.350 1.184; H 2.789 -3.109 2.162; H 4.560 -3.108 2.019; I 0.749 -2.571 -1.191"}}, {"species": "InMe2I", "name": "iododimethylindium", "formula": "C2H6IIn", "spin": "singlet", "starts_relaxed": {"by the learned potential": 16, "by DFT, until clearly higher": 1}, "in_PBE0-D3(BJ)": {"bonds_to_the_centre": [{"ligand": "Me", "count": 2, "distances_Å": {"In–C": 2.139}, "bond_order": 0.86, "relaxed_force_constant_N_per_m": 197, "ligand's_intrinsic_charge_e": -0.28}, {"ligand": "I", "count": 1, "distances_Å": {"In–I": 2.706}, "bond_order": 1.0, "relaxed_force_constant_N_per_m": 123, "ligand's_intrinsic_charge_e": -0.3}], "angles_degrees": {"C–In–C": [137], "C–In–I": [112]}, "centre's_charge_e": {"intrinsic": 0.86, "Bader": 1.21}, "dipole_moment_D": 3.57, "highest_filled_level_eV": -6.95, "orbital_gap_eV": 5.57, "zero_point_energy_kJ_per_mol": 187.7, "entropy_at_298_K_J_per_mol_K": 388, "strongest_harmonic_infrared_bands_[cm⁻¹,km/mol]": [[185, 25], [536, 32], [728, 30], [752, 106], [3063, 15]], "atoms_Å": "In 0.000 0.000 0.000; C 0.726 0.545 -1.937; H 0.514 -0.269 -2.631; H 1.807 0.675 -1.885; H 0.264 1.462 -2.299; C -1.427 0.761 1.402; H -1.860 1.703 1.068; H -2.217 0.022 1.532; H -0.931 0.904 2.361; I 1.197 -2.248 0.916"}}], "notes_on_the_results": {"remarks": ["The dimer is bridged by 2 I."]}, "run_times": ["search over shapes, conformers and spins, with the learned potential OrbMol-v2, 2 runs (10 to 20 atoms): 25 to 172 s each on 4 vCPUs (AMD EPYC).", "PBE0-D3(BJ) relaxations and vibrations, in the DFT code (20 atoms): 410 s on 16 vCPUs (AMD EPYC).", "single points in four functionals, with PBE0's charges and bond orders, in the DFT code (20 atoms): 153 s on 16 vCPUs (AMD EPYC).", "PBE0-D3(BJ) relaxations and vibrations, in the DFT code (10 atoms): 142 s on 4 vCPUs (AMD EPYC).", "single points in four functionals, with PBE0's charges and bond orders, in the DFT code (10 atoms): 130 s on 4 vCPUs (AMD EPYC).", "PBE0 single points without and with spin–orbit coupling, in the DFT code (20 atoms): 24 s on 8 vCPUs (AMD EPYC).", "CCSD(T) in a triple-zeta basis, and MP2 in a quadruple-zeta one, in the DFT code (20 atoms): 34 s on one H200.", "PBE0 single points without and with spin–orbit coupling, in the DFT code (10 atoms): 11 s on 4 vCPUs (AMD EPYC).", "CCSD(T) in a triple-zeta basis, and MP2 in a quadruple-zeta one, in the DFT code (10 atoms): 48 s on 16 vCPUs (AMD EPYC)."]}